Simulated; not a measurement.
{"formula": "GaRhF6", "space_group": "C2/m", "property": "Bader charges", "method": {"name": "r²SCAN+rVV10, with Bader's analysis of the density", "program": "our DFT code", "known_error": "In our tests on over 100 crystals, our DFT code's and VASP's mean charges of an element differed by 0.01 e in the median, and by about 0.3 e at most, in perchlorates, where our DFT code's match a calculation with all the electrons."}, "notes": ["A Bader charge is not an oxidation state: in a salt it's usually smaller, and in an alloy it also counts how the atoms share the space.", "Our own script averages the atoms' charges, and gives any maximum of the density on a bond between two like atoms of a non-metal or metalloid to those atoms.", "The remaining notes are on the crystal's structure and ground state.", "In our tests on compounds of Rh, Ir, Pd, Pt or Au with oxygen or a halogen, the gap in r²SCAN+rVV10 was typically 30 to 50% narrower than HSE06's, which may itself be too wide."], "values": {"mean_charges_e": {"Ga": 2.21, "Rh": 1.72, "F": -0.66}, "mean_basin_volumes_Å3": {"Ga": 6.5, "Rh": 12.0, "F": 12.7}}, "structure": {"cell": {"a": 4.878, "b": 8.203, "c": 4.873, "beta": 104.24}, "sites": [["Ga", "2a", 0, 0, 0], ["Rh", "2d", 0, 0.5, 0.5], ["F", "4i", 0.2472, 0, 0.7594], ["F", "8j", 0.2392, 0.1514, 0.2431]], "relaxed_in": "r²SCAN+rVV10", "starting_structure": "a calculated one from the Alexandria database"}, "ground_state": {"method": "r²SCAN+rVV10", "program": "our DFT code", "energy_above_hull_meV_per_atom": 87, "magnetic_order": "none"}, "run_times": {"this_property": ["Our DFT code, r²SCAN+rVV10 single point with Bader charges (8 atoms, 432 k-points): 20 s on 4 vCPUs (Intel Xeon)."]}}